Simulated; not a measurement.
{"formula": "Hg2TeSe", "space_group": "P-4m2", "property": "optical response and colour of a metal", "method": {"name": "r²SCAN+rVV10", "program": "dft", "known_error": "In our tests on 21 metals, its reflectance near 633 nm missed the measured one by 4 percentage points in the median, but by 19 to 28 in copper, TiN and AuAl₂, and in an earlier test by 38 in VN."}, "notes": ["The spectrum is that of independent particles, without local fields or spin–orbit coupling. The free electrons' damping isn't calculated, but taken as 0.1 eV. The transitions between bands are smeared by 0.1 eV, and their lifetimes, which would smooth peaks and dips, are left out.", "A reflectance is a flat surface's at normal incidence, and the colour is that of its mirror reflection in daylight. They and ε are means over polarisations. The film is free-standing and has that mean ε, and the sunlight is AM1.5G. The sphere is far smaller than the wavelength, and a value for a range is a mean over photon energy."], "caution": "Some of these results are doubtful; see the notes after them.", "values": {"unscreened_plasma_energy_of_free_electrons_eV": null, "polarisation_of_plasmon_and_onset": "none, as they are those of the mean ε", "lowest_plasmon_eV": null, "interband_onset_eV": null, "reflectance_percent": {"450 nm": 32, "550 nm": 34, "633 nm": 36, "650 nm": 36}, "permittivity_at_633_nm": {"ε1": 9.2, "ε2": 9.6}, "interband_ε2": {"0.5 eV": 4.8, "0.75 eV": 4.6, "1 eV": 4.6, "1.25 eV": 4.8, "1.5 eV": 5.6, "2 eV": 9.4, "3 eV": 7.7, "5 eV": 8.6}, "colour_CIELAB": {"L*": 65, "a*": 1, "b*": 3, "C*": 3}, "sunlight_absorbed_by_an_opaque_piece_percent": 67, "daylight_through_a_10_nm_film_percent": 43, "width_of_hyperbolic_range_eV": 0.0, "absorption_of_a_small_sphere_in_water_um2_per_um3": {"400 to 700 nm": 12, "700 to 1350 nm": 3.0}, "mean_interband_ε2_from_800_to_2500_nm": 4.8}, "structure": {"cell": {"a": 4.49, "c": 6.313}, "sites": [["Hg", "2g", 0, 0.5, 0.2657], ["Te", "1a", 0, 0, 0], ["Se", "1c", 0.5, 0.5, 0.5]], "relaxed_in": "r²SCAN+rVV10", "starting_structure": "a calculated one from the Open Quantum Materials Database"}, "ground_state": {"method": "r²SCAN+rVV10", "program": "dft", "energy_above_hull_meV_per_atom": 24, "magnetic_order": "none"}, "notes_on_the_results": {"notes": ["In this method it is a semimetal, whose few free carriers depend on how the Fermi level is smeared. Their plasma energy comes out about 0.2 eV, which is too rough to count as a value, and the plasmon gets none either.", "Up to 8 eV, the mean ε₂ of the transitions between bands has local peaks of 9.6 at 2.0 eV, 10 at 4.7 eV and 8.4 at 6.5 eV. It is already over 1 at 0.3 eV, the lowest energy that is looked at, so no onset is given.", "At 633 nm, depending on the polarisation, it reflects 34% across c and 39% along c, a contrast of 5 points.", "The absorption of a small sphere of it in water has no strong, clear peak between 0.5 and 5 eV, but rises to 48 μm² per μm³ by 5 eV. The sphere's plasmon needs ε₁ near −3.5 and a small ε₂.", "From 5.12 eV to 5.36 eV, ε₁ is negative for one polarisation and positive for another. But to count as hyperbolic it has to be larger in size than ε₂ in both, and no such range is 0.05 eV wide. Within that stretch it comes nearest at 5.24 eV, where ε is 0.79 + 6.9i across c and −0.64 + 7.2i along c.", "The remaining notes are on the crystal's structure and ground state.", "Another structure of this formula, one from Alexandria in space group I-42d, lies 7 meV per atom below the crystal.", "The ground state's bands, in r²SCAN+rVV10, touch or overlap only slightly, and that functional can close a real gap."]}, "run_times": {"this_property": ["r²SCAN+rVV10 single point with independent-particle optics (4 atoms, 490 k-points, 35 empty bands): 13 min on 4 vCPUs (AMD EPYC)."]}}